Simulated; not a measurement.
{"formula": "YbAtF", "space_group": "P4/nmm", "property": "electric field gradients and quadrupole couplings", "method": {"name": "r²SCAN+rVV10", "program": "dft", "known_error": "In our tests on 74 crystals, 83 quadrupole couplings of various elements lay typically 10% from the measured ones, and within 25% four times in five, though small ones can be far off."}, "notes": ["The gradients are for atoms at rest. Vzz is the tensor's principal value of largest size.", "Spin–orbit coupling is left out, which can move the gradients at and beside Yb and At. In our tests it moved some heavy elements' by next to nothing, and Bi's in Bi₂Se₃ by over half.", "We haven't compared a gradient at At with measurement, so the known error doesn't cover it.", "The remaining notes are on the crystal's structure and ground state.", "Nearly all the compounds of At from which the hull is built are copies of like elements' compounds, so a missing competing phase is likelier than usual.", "r²SCAN puts ytterbium's filled 4f states too high, so the real gap may be much wider than r²SCAN's.", "With spin–orbit coupling a gap in r²SCAN+rVV10 is usually too narrow, so it needn't be nearer the real one than the gap without."], "caution": "The crystal's structure or ground state is in some doubt; see the notes after the results.", "structure": {"origin_choice": 2, "cell": {"a": 4.045, "c": 9.276}, "sites": [["Yb", "2c", 0.25, 0.25, 0.1385], ["At", "2c", 0.25, 0.25, 0.6772], ["F", "2a", 0.75, 0.25, 0]], "relaxed_in": "r²SCAN+rVV10", "starting_structure": "a guess, made by putting other elements into another crystal's structure, with its cell estimated from like compounds, by learned potentials and a fit to DFT's volumes"}, "values": {"sites": {"Yb": {"Vzz_1e21_V_per_m2": null}, "At": {"Vzz_1e21_V_per_m2": -3.13, "asymmetry": 0.0, "Vzz_axis": "along c"}, "F": {"Vzz_1e21_V_per_m2": -0.43, "asymmetry": 0.0}}}, "ground_state": {"method": "r²SCAN+rVV10", "program": "dft", "energy_above_hull_meV_per_atom": 0, "magnetic_order": "none"}, "notes_on_the_results": {"notes": ["In 10²¹ V/m², Vzz comes out as +8.0 (asymmetry 0.00) at Yb. That isn't given as a value, since the f shell may be partly filled, and this calculation can't be relied on for which of its orbitals are filled.", "By Löwdin's projections, At's p orbital along the axis of Vzz holds 1.75 electrons, and the two across it 1.71 each on average. These counts move charge from anions to cations, so they compare only between sites with like neighbours, and to about 0.03 electron. In our tests an imbalance of under 0.2 electron followed the gradient poorly.", "The remaining notes are on the crystal's structure and ground state.", "One compound that might be among its lowest competing phases, Yb₆At₁₃ (structure by analogy, space group P-1, with 38 atoms in its primitive cell), went uncalculated, so the energy above the hull may be too low.", "r²SCAN binds trivalent Yb too weakly, by about 0.6 eV for each Yb atom beyond its usual error, and divalent YbCl₂ by 0.4, in our tests against measurement. Spin–orbit coupling, left out unless a result names it, is strong in At. In our r²SCAN tests it raised four astatides' formation energies by 0.2 eV per At atom, lowered KAtF₄'s by as much, and narrowed the astatides' gaps by up to 0.9 eV.", "Spin–orbit coupling takes the ground state's density of states at the Fermi level from 0.00 to 1.47 per eV per atom."]}, "run_times": {"this_property": ["r²SCAN+rVV10 single point with electric field gradients (6 atoms, 256 k-points): 38 s on 4 vCPUs (Intel Xeon).", "r²SCAN+rVV10 single point (6 atoms, 256 k-points): 31 s on 4 vCPUs (Intel Xeon).", "Together these used 4.6 vCPU-minutes."]}}